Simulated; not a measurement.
{"formula": "CaRuGe", "space_group": "P4/nmm", "property": "optical response and colour of a metal", "method": {"name": "r²SCAN", "program": "dft", "known_error": "In our tests on 21 metals, its reflectance near 633 nm missed the measured one by 4 percentage points in the median, but by 19 to 28 in copper, TiN and AuAl₂, and in an earlier test by 38 in VN."}, "notes": ["The spectrum is that of independent particles, without local fields or spin–orbit coupling. The free electrons' damping isn't calculated, but taken as 0.1 eV. The transitions between bands are smeared by 0.1 eV, and their lifetimes, which would smooth peaks and dips, are left out.", "A reflectance is a flat surface's at normal incidence, and the colour is that of its mirror reflection in daylight. They and ε are means over polarisations. The film is free-standing and has that mean ε, and the sunlight is AM1.5G. The sphere is far smaller than the wavelength, and a value for a range is a mean over photon energy. The dip is the lowest clear local minimum from 390 to 750 nm, and its place is only rough.", "The lowest plasmon is taken as the first energy at which ε₁ rises through zero with an ε₂ under 2, or under 5 if that zero is sharp. The strongest peak of energy loss can lie far higher."], "values": {"unscreened_plasma_energy_of_free_electrons_eV": 2.21, "least_unscreened_plasma_energy_over_polarisations_eV": 1.08, "polarisation_of_plasmon_and_onset": "across c", "lowest_plasmon_eV": 5.97, "interband_onset_eV": null, "reflectance_percent": {"450 nm": 38, "550 nm": 45, "633 nm": 45, "650 nm": 46}, "permittivity_at_633_nm": {"ε1": 3.8, "ε2": 14}, "dip_in_reflectance": {"wavelength_nm": 480, "reflectance_percent": 37}, "interband_ε2": {"0.5 eV": 2.4, "0.75 eV": 12, "1 eV": 28, "1.25 eV": 31, "1.5 eV": 23, "2 eV": 15, "3 eV": 11, "5 eV": 8.9}, "colour_CIELAB": {"L*": 72, "a*": 2, "b*": 6, "C*": 6}, "sunlight_absorbed_by_an_opaque_piece_percent": 52, "daylight_through_a_10_nm_film_percent": 33, "width_of_hyperbolic_range_eV": 0.06, "absorption_of_a_small_sphere_in_water_um2_per_um3": {"400 to 700 nm": 16, "700 to 1350 nm": 5.3}, "mean_interband_ε2_from_800_to_2500_nm": 21}, "structure": {"origin_choice": 2, "cell": {"a": 4.318, "c": 6.632}, "sites": [["Ca", "2c", 0.25, 0.25, 0.3138], ["Ru", "2a", 0.75, 0.25, 0], ["Ge", "2c", 0.25, 0.25, 0.8155]], "relaxed_in": "r²SCAN", "starting_structure": "a calculated one from the Open Quantum Materials Database"}, "ground_state": {"method": "r²SCAN", "program": "dft", "energy_above_hull_meV_per_atom": 0, "magnetic_order": "none"}, "notes_on_the_results": {"notes": ["The free electrons' plasma energy is 2.21 eV (2.6 across c and 1.1 along c). The plasmon is given for light polarised across c, where the crystal conducts best. That polarisation's ε₁ first rises through zero at 0.45 eV, but with an ε₂ of 10 that is too damped to count as a plasmon. The lowest zero that is sharp, or has little loss, is the plasmon at 5.97 eV. By axis, the lowest plasmons are: 5.97 eV (a zero at 0.45 eV is too damped) across c and none under 8 eV (a zero at 0.24 eV is too damped) along c.", "Up to 8 eV, the mean ε₂ of the transitions between bands has local peaks of 34 at 1.2 eV, 8.9 at 5.0 eV and 5.7 at 7.2 eV. For light polarised across c, the ε₂ of the transitions between bands is already over 1 at 0.3 eV, the lowest energy that is looked at, so no onset is given. A clear window, in which it stays under 1 just above the plasmon, is looked for only where the plasmon lies under 5 eV.", "At 633 nm, by axis, ε is 6.2 + 17i across c and −1.0 + 9.2i along c. Depending on the polarisation, it reflects 46% across c and 43% along c, a contrast of 3 points.", "Between 0.5 and 5 eV, a small sphere of it in water absorbs with its most prominent peak at 2.34 eV, where its cross-section for each volume is 20 μm² per μm³ and ε is 0.56 + 5.2i for the polarisation that absorbs most. By 5 eV that cross-section has risen further, to 49. The sphere's plasmon needs ε₁ near −3.5 and a small ε₂.", "From 0.31 eV to 0.37 eV the crystal is hyperbolic: ε₁ is negative for one polarisation and positive for another, and in both larger in size than ε₂. The loss matters least at 0.33 eV, where ε is −27 + 20i across c and 9.0 + 6.3i along c. Its lower end is set by the positive ε₁, and just beyond it ε is 6.9 + 7.6i along c. Its upper end is set by the negative ε₁, and just beyond it ε is −13 + 14i across c."]}, "run_times": {"this_property": ["r²SCAN single point with independent-particle optics (6 atoms, 490 k-points, 56 empty bands, k·p interpolation between the k-points): 5.4 min on 4 vCPUs (Intel Xeon 6975P-C)."]}}